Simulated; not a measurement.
{"formula": "MnFeGaO4", "space_group": "Imma", "property": "phonon spectrum", "method": {"name": "harmonic phonons by finite displacements in r²SCAN+U", "program": "The DFT code for the forces and phonopy 4.13 for the interpolation, with our own scripts for the force constants and sums", "known_error": "In our tests of r²SCAN on magnetic insulators, mostly with a U, the highest optical frequency at Γ, without any longitudinal shift, was typically 1% from the measured one and at worst 35% (17 crystals), and the entropy, which lacks the spins' part, up to 22% too low (4)."}, "notes": ["The force constants are from frozen waves at 5 distinct wavevectors, on a superlattice that is at least 11 Å across.", "The LO–TO splitting is from Born charges and ε∞ found by perturbation theory with PBEsol+U, on the crystal as relaxed in PBEsol+U, with a U of 3.5 eV on Fe and 3.9 eV on Mn, so the longitudinal modes and the highest frequency are less sure than the rest.", "The sums over the modes are given whether or not the crystal survives to each temperature, and leave out anharmonicity, thermal expansion and the spins' part.", "The forces are those of its calculated ferrimagnetic order at 0 K.", "An instability between the calculated wavevectors could be missed, as could a weak one to a uniform strain.", "The Debye temperature is that of a Debye spectrum with the same mean frequency, and can lie far from the usual one, which rests on the sound waves.", "The dispersion's lines are in the reciprocal axes of the conventional cell, and run from Γ up to the wave that doubles the primitive cell. A point with * is interpolated, which is least sure for the lowest branches, and can make a real mode imaginary. At ζ = 0 the longitudinal modes have their shift for that direction.", "Wavevectors q are in the reciprocal axes of the conventional cell.", "The remaining notes are on the crystal's structure and ground state.", "In our tests on oxides, the gap in r²SCAN with a U missed measured ones by 0.5 eV on average, and was about as often too wide as too narrow.", "r²SCAN+U can choose the wrong magnetic order, or give one to a crystal that really has none."], "structure": {"cell": {"a": 5.982, "b": 6.015, "c": 8.522}, "sites": [["Mn", "4e", 0, 0.25, 0.6237], ["Fe", "4a", 0, 0, 0], ["Ga", "4c", 0.25, 0.25, 0.25], ["O", "8h", 0, 0.029, 0.2392], ["O", "8i", 0.2278, 0.25, 0.0155]], "relaxed_in": "r²SCAN+U (U = 1.7 eV on Mn and 2.5 eV on Fe)", "starting_structure": "a calculated one from the Materials Project"}, "values": {"has_imaginary_modes": false, "highest_frequency_cm-1": 666, "optical_frequencies_at_gamma_cm-1": [126, 131, 132, 173, 174, 178, 190, 193, 193, 210, 211, 296, 298, 305, 311, 321, 324, 344, 348, 353, 362, 364, 367, 369, 386, 403, 444, 456, 470, 499, 504, 523, 535, 539, 572, 575, 577, 648, 666], "frequencies_at_zone_boundary_cm-1": {"q = (1/2, 0, 1/2)": [84, 85, 122, 123, 124, 165, 166, 173, 198, 202, 209, 237, 242, 243, 257, 299, 304, 307, 318, 325, 336, 338, 339, 363, 363, 374, 416, 421, 455, 465, 468, 470, 484, 524, 533, 540, 558, 564, 591, 608, 647, 665], "q = (0, 1/2, 1/2)": [84, 84, 128, 129, 129, 166, 170, 170, 194, 200, 207, 230, 242, 248, 278, 298, 298, 304, 308, 321, 338, 351, 357, 362, 379, 382, 385, 394, 451, 471, 484, 484, 486, 529, 531, 538, 562, 562, 598, 608, 648, 661], "q = (0, 0, 1)": [104, 112, 120, 128, 173, 177, 178, 178, 180, 187, 223, 223, 232, 243, 273, 283, 295, 309, 309, 326, 337, 342, 352, 355, 366, 389, 412, 433, 448, 470, 497, 511, 515, 516, 525, 535, 548, 551, 585, 594, 649, 656], "q = (1/2, 1/2, 0)": [110, 110, 125, 125, 176, 176, 177, 177, 183, 183, 221, 221, 242, 242, 278, 278, 308, 308, 318, 318, 334, 334, 356, 356, 373, 373, 435, 435, 452, 452, 503, 503, 517, 517, 529, 529, 551, 551, 588, 588, 652, 652]}, "dispersion_cm-1": {"(ζ, 0, 0)": {"ζ = 0": [0, 0, 0, 126, 131, 132, 173, 174, 178, 190, 193, 193, 210, 211, 296, 298, 305, 311, 321, 337, 344, 348, 353, 362, 364, 367, 377, 403, 444, 456, 470, 475, 499, 504, 523, 535, 572, 575, 577, 616, 648, 666], "ζ = 1/2*": [71, 111, 130, 132, 134, 166, 166, 169, 184, 190, 210, 215, 228, 254, 291, 292, 303, 315, 317, 325, 326, 331, 352, 354, 366, 376, 422, 426, 448, 455, 467, 487, 492, 519, 525, 543, 559, 562, 586, 611, 643, 663], "ζ = 1": [104, 112, 120, 128, 173, 177, 178, 178, 180, 187, 223, 223, 232, 243, 273, 283, 295, 309, 309, 326, 337, 342, 352, 355, 366, 389, 412, 433, 448, 470, 497, 511, 515, 516, 525, 535, 548, 551, 585, 594, 649, 656]}, "(0, ζ, 0)": {"ζ = 0": [0, 0, 0, 126, 131, 132, 173, 174, 178, 190, 193, 193, 210, 211, 296, 298, 305, 321, 324, 339, 344, 348, 361, 362, 367, 369, 386, 403, 444, 456, 470, 486, 499, 504, 535, 539, 572, 575, 577, 610, 648, 666], "ζ = 1/2*": [78, 110, 129, 132, 141, 165, 168, 176, 179, 192, 208, 211, 228, 263, 289, 290, 307, 310, 317, 317, 346, 348, 353, 357, 365, 378, 396, 398, 464, 467, 474, 492, 497, 524, 535, 538, 559, 563, 588, 610, 644, 660], "ζ = 1": [104, 112, 120, 128, 173, 177, 178, 178, 180, 187, 223, 223, 232, 243, 273, 283, 295, 309, 309, 326, 337, 342, 352, 355, 366, 389, 412, 433, 448, 470, 497, 511, 515, 516, 525, 535, 548, 551, 585, 594, 649, 656]}, "(0, 0, ζ)": {"ζ = 0": [0, 0, 0, 126, 131, 132, 173, 174, 178, 190, 193, 193, 210, 211, 296, 298, 305, 311, 324, 340, 344, 348, 353, 364, 367, 369, 386, 401, 444, 456, 470, 483, 499, 506, 523, 539, 572, 575, 577, 614, 649, 666], "ζ = 1/2*": [70, 76, 125, 127, 134, 147, 168, 180, 183, 189, 196, 197, 202, 244, 297, 301, 310, 315, 317, 320, 333, 351, 363, 364, 374, 375, 386, 400, 459, 464, 485, 489, 497, 506, 521, 537, 565, 568, 587, 606, 645, 664], "ζ = 1": [104, 112, 120, 128, 173, 177, 178, 178, 180, 187, 223, 223, 232, 243, 273, 283, 295, 309, 309, 326, 337, 342, 352, 355, 366, 389, 412, 433, 448, 470, 497, 511, 515, 516, 525, 535, 548, 551, 585, 594, 649, 656]}}, "density_of_states": {"bin_width_cm-1": 40, "percent_of_modes": [0, 1, 3, 8, 13, 5, 4, 10, 11, 7, 3, 7, 6, 9, 5, 2, 5]}, "mean_frequency_cm-1": 351, "mean_frequency_by_element_cm-1": {"Mn": 212, "Fe": 246, "Ga": 226, "O": 443}, "debye_temperature_of_the_mean_frequency_K": 673, "widest_gap_cm-1": 27, "branch_groups": [{"branches": 40, "range_cm-1": [0, 616], "kinetic_energy_percent": {"O": 55, "Fe": 15, "Ga": 15, "Mn": 15}}, {"branches": 2, "range_cm-1": [643, 666], "kinetic_energy_percent": {"O": 97}}], "zero_point_energy_meV_per_atom": 65.3, "vibrational_free_energy_meV_per_atom": {"50 K": 65, "100 K": 64, "200 K": 56, "298 K": 41, "600 K": -41, "1000 K": -207}, "vibrational_entropy_J_per_K_mol_atoms": {"50 K": 0.7, "100 K": 3.6, "200 K": 11.3, "298 K": 18.2, "600 K": 33.3, "1000 K": 45.5}, "isochoric_heat_capacity_J_per_K_mol_atoms": {"50 K": 2.0, "100 K": 7.0, "200 K": 15.2, "298 K": 19.3, "600 K": 23.3, "1000 K": 24.3}, "isochoric_specific_heat_at_298_K_J_per_g_K": 0.554, "mean_on_site_force_constant_N_per_m": {"Mn": 178, "Fe": 243, "Ga": 256, "O": 201}, "rms_displacement_along_one_axis_at_298_K_Å": {"Mn": 0.073, "Fe": 0.069, "Ga": 0.066, "O": 0.073}, "rms_displacement_along_one_axis_at_0_K_Å": {"Mn": 0.042, "Fe": 0.039, "Ga": 0.037, "O": 0.053}, "rms_displacement_by_axis_at_298_K_Å": {"Mn": {"a": 0.072, "b": 0.075, "c": 0.073}, "Fe": {"a": 0.073, "b": 0.066, "c": 0.07}, "Ga": {"a": 0.062, "b": 0.07, "c": 0.066}, "O": {"a": 0.072, "b": 0.074, "c": 0.073}}}, "ground_state": {"method": "r²SCAN+U", "program": "dft", "energy_above_hull_meV_per_atom": 8, "magnetic_order": "ferrimagnetic"}, "notes_on_the_results": {"notes": ["The optical frequencies at Γ are without the shift of the longitudinal modes, which takes none above the highest.", "The zone's boundary is listed only where a wave doubles the cell. The softest mode there has 38% of its kinetic energy on Fe, 23% on O, 21% on Ga and 17% on Mn, and moves the atoms mostly along b."]}, "run_times": {"this_property": ["r²SCAN+U single point (14 atoms, 6×6×6 k-mesh, spin-polarised): 29 s on 4 vCPUs (AMD EPYC).", "r²SCAN+U single point, 64 runs (spin-polarised): from 15 s (14 atoms, 6×6×6 k-mesh) to 73 s (28 atoms, 108 k-points) on 16 vCPUs (AMD EPYC), summing to 51 min.", "PBEsol+U single point, 2 runs (14 atoms, spin-polarised): 9 s (4×4×4 k-mesh) and 13 s (245 k-points) on 4 vCPUs (Intel Xeon 6975P-C).", "PBEsol+U relaxation (14 atoms, 4×4×4 k-mesh, spin-polarised, 5 steps): 21 s on 4 vCPUs (Intel Xeon Platinum 8488C).", "PBEsol+U single point with band energies, 2 runs (14 atoms, 245 k-points, spin-polarised): 10 s (bands at 4 k-points) and 19 s (bands at 92 k-points) on 4 vCPUs.", "PBEsol+U DFPT permittivity and Born charges with their ground state (14 atoms, 144 k-points, 8×8×8 k-mesh for the field's response in a reduced basis, spin-polarised): 5.9 min on 16 vCPUs (AMD EPYC).", "phonopy, phonon spectrum and thermal properties from given force constants (14 atoms): 5 s on 4 vCPUs (AMD EPYC).", "phonopy, phonon density of states from given force constants (14 atoms): 3 s on 4 vCPUs (AMD EPYC).", "phonopy, phonon dispersion from given force constants (14 atoms): 1 s on 4 vCPUs (AMD EPYC).", "Together these used 15 vCPU-hours."]}}